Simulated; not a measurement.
{"formula": "BiAuSe2", "space_group": "R-3m", "property": "effective masses", "method": {"name": "r²SCAN+rVV10 without spin–orbit coupling or phonons, as the bare bands' conductivity masses, averaged over each edge's carriers at 300 K", "program": "The DFT code and BoltzTraP2 26.3.1", "known_error": "Without spin–orbit coupling, masses in compounds of Tl, Pb, Bi, Po or At can be far off, and in our tests on two lead chalcogenides were about four times the measured ones or more."}, "notes": ["A carrier's mass is the harmonic mean over directions.", "The distance to the next band is the least at one k-point, among the states within 0.1 eV of the edge.", "Spin–orbit coupling on its heavy atoms can change the masses markedly.", "Coordinates of k are in the reciprocal axes of the conventional cell.", "The remaining notes are on the crystal's structure and ground state.", "Without spin–orbit coupling, the gap in r²SCAN+rVV10 of a compound of Pb, Bi or Po can be far wider than the real one, as it is in PbTe and Bi₂Te₃.", "With spin–orbit coupling a gap in r²SCAN+rVV10 is usually too narrow, so it needn't be nearer the real one than the gap without."], "structure": {"cell": {"a": 4.313, "c": 23.559}, "sites": [["Bi", "3a", 0, 0, 0], ["Au", "3b", 0, 0, 0.5], ["Se", "6c", 0, 0, 0.3988]], "relaxed_in": "r²SCAN+rVV10", "starting_structure": "a calculated one from the Alexandria database"}, "values": {"electron_mass_mₑ": 0.23, "electron_masses_by_direction_mₑ": {"in the ab plane": 0.16, "along c": 3.4}, "electron_density_of_states_mass_mₑ": 0.4, "effective_density_of_conduction_states_at_300_K_per_cm3": 6.3e+18, "conduction_bottom_at": "Γ", "distance_to_the_next_conduction_band_eV": 1.2, "hole_mass_mₑ": 0.74, "hole_masses_by_direction_mₑ": {"in the ab plane": 1.0, "along c": 0.47}, "hole_density_of_states_mass_mₑ": 4.3, "effective_density_of_valence_states_at_300_K_per_cm3": 2.2e+20, "valence_top_at": "near k = (0.27, 0.27, 1.5)", "distance_to_the_next_valence_band_eV": 0.71}, "ground_state": {"method": "r²SCAN+rVV10", "program": "dft", "energy_above_hull_meV_per_atom": 152, "magnetic_order": "none"}, "run_times": {"this_property": ["r²SCAN+rVV10 single point with band energies, 5 runs (4 atoms, 196 k-points): from 8 s (bands at 50 k-points) to 18 s (bands at 286 k-points) on 4 vCPUs, summing to 58 s.", "r²SCAN+rVV10 single point with band energies, 2 runs (4 atoms, 196 k-points, bands at 320 k-points): 7 s each on 16 vCPUs (AMD EPYC).", "BoltzTraP2, band interpolation and Boltzmann transport (4 atoms, 3 bands, 816 irreducible k-points): 42 s on 4 vCPUs (AMD EPYC).", "Together these used 10 vCPU-minutes."]}}